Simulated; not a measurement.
{"formula": "BaSbSe2F", "space_group": "P4/nmm", "property": "band gap", "method": {"name": "HSE06, without phonons or spin–orbit coupling, but for the values that name the coupling", "program": "our DFT code", "known_error": "In our tests on 27 semiconductors to which it gave under 1 eV, HSE06 missed the measured gap by 0.2 eV on average."}, "notes": ["HSE06's band edges were sought on its k-mesh, at points where the ground state's bands lie at or near their edges, and where its own levels pointed to a narrower gap. So a place that symmetry doesn't fix is usually taken from those bands, and is only rough.", "The change that spin–orbit coupling makes to the gap is from HSE06 made self-consistent with it.", "In our tests on 16 gaps under 4 eV, HSE06 with the coupling was 0.2 eV narrower than measured on average, and it can be 1 eV narrower in an ionic crystal.", "Coordinates of k are in the reciprocal axes of the conventional cell.", "The remaining notes are on the crystal's structure and ground state.", "The ground state's two gaps alone don't show whether spin–orbit coupling has inverted the bands."], "caution": "Some of these results are doubtful; see the notes after them.", "structure": {"origin_choice": 2, "cell": {"a": 4.2, "c": 14.651}, "sites": [["Ba", "2c", 0.25, 0.25, 0.1075], ["Sb", "2c", 0.25, 0.25, 0.6253], ["Se", "2c", 0.25, 0.25, 0.3915], ["Se", "2c", 0.25, 0.25, 0.797], ["F", "2a", 0.75, 0.25, 0]], "relaxed_in": "r²SCAN+rVV10", "starting_structure": "a calculated one from the Open Quantum Materials Database"}, "values": {"band_gap_eV": 0.31, "gap_type": "direct", "valence_top_at": "near k = (0.48, 0, 0.01)", "conduction_bottom_at": "near k = (0.48, 0, 0.01)", "least_direct_gap_eV": 0.31, "band_gap_with_spin_orbit_eV": 0.19, "least_direct_gap_with_spin_orbit_eV": 0.19}, "ground_state": {"method": "r²SCAN+rVV10", "program": "our DFT code", "energy_above_hull_meV_per_atom": 53, "band_gap_eV": 0.16, "band_gap_with_spin_orbit_eV": 0.06, "magnetic_order": "none"}, "repeats": [{"of": "relaxation and ground state", "report": ["VASP relaxed BaSbSe₂F again in r²SCAN+rVV10, from our DFT code's structure but with its own starting spins, with VASP's own PAW files and energies of the elements. Our DFT code's values are in brackets.", "It has space group P4/nmm, with a = 4.204 Å (4.200 Å), c = 14.642 Å (14.651 Å), and no atom shifted by more than 0.006 Å within the cell.", "Formation energy: −1.890 eV per atom (−1.889).", "Volume: 25.87 Å³ per atom (25.84).", "Gap in HSE06: 0.31 eV (0.31).", "Gap in r²SCAN+rVV10: 0.16 eV (0.16).", "For the gap, VASP ran HSE06 on a coarse k-mesh. Its gap is corrected by the change in our DFT code's from that mesh to the ground state's, which is −0.02 eV."], "run_times": {"this_calculation": ["The learned potential PET-OMat, finite-difference Hessian to precondition DFT's relaxation, 2 runs (10 atoms): 10 to 12 s each on 4 vCPUs (AMD EPYC).", "Our DFT code, HSE06 single point with band energies (10 atoms, 16 k-points, bands at 1 k-point): 10 s on 16 vCPUs (AMD EPYC)."]}}], "notes_on_the_results": {"notes": ["In so narrow a gap the coupling may have inverted the bands, which this calculation doesn't check.", "The remaining notes are on the crystal's structure and ground state.", "The crystal lies 53 meV per atom above another structure of this formula, a measured one (COD 1101163) in space group P-1."]}, "run_times": {"this_property": ["Our DFT code, HSE06 single point with band energies, 8 runs (10 atoms): from 15 s (36 k-points, bands at 2 k-points) to 47 s (98 k-points, bands at 17 k-points) on 16 vCPUs (AMD EPYC), summing to 4.2 min.", "Our DFT code, HSE06+SOC single point with band energies, 4 runs (10 atoms, 36 k-points): from 80 s (bands at 1 k-point) to 1.7 min (bands at 11 k-points) on 32 vCPUs (AMD EPYC), summing to 6.3 min.", "Together these used 4.5 vCPU-hours."]}}